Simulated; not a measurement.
{"formula": "Zr5Pb3O", "space_group": "P6_3/mcm", "property": "electric field gradients and quadrupole couplings", "method": {"name": "r²SCAN", "program": "dft", "known_error": "In our tests on 74 crystals, 83 quadrupole couplings of various elements lay typically 10% from the measured ones, and within 25% four times in five, though small ones can be far off."}, "notes": ["The gradients are for atoms at rest. Vzz is the tensor's principal value of largest size. A coupling is the size of eQVzz/h, for the isotope's tabulated quadrupole moment Q (Stone, IAEA, INDC(NDS)-0833, 2021). A site's number counts its element's sites in the structure's order.", "Spin–orbit coupling is left out, which can move the gradients at and beside Pb. In our tests it moved some heavy elements' by next to nothing, and Bi's in Bi₂Se₃ by over half.", "We haven't compared a gradient at Pb with measurement, so the known error doesn't cover it."], "caution": "Some of these results are doubtful; see the notes after them.", "structure": {"cell": {"a": 8.554, "c": 5.826}, "sites": [["Zr", "4d", "1/3", "2/3", 0], ["Zr", "6g", 0.2262, 0, 0.25], ["Pb", "6g", 0.5989, 0, 0.25], ["O", "2b", 0, 0, 0]], "relaxed_in": "r²SCAN", "starting_structure": "a calculated one from the Open Quantum Materials Database"}, "values": {"sites": {"Zr1": {"Vzz_1e21_V_per_m2": -2.93, "asymmetry": 0.0, "isotope": "91Zr", "quadrupole_coupling_size_MHz": 12.5, "highest_NQR_line_MHz": 3.74}, "Zr2": {"Vzz_1e21_V_per_m2": -4.98, "asymmetry": 0.12, "isotope": "91Zr", "quadrupole_coupling_size_MHz": 21.2, "highest_NQR_line_MHz": 6.34}, "Pb": {"Vzz_1e21_V_per_m2": -31.7, "asymmetry": 0.87}, "O": {"Vzz_1e21_V_per_m2": 0.02}}}, "ground_state": {"method": "r²SCAN", "program": "dft", "energy_above_hull_meV_per_atom": 39, "magnetic_order": "none"}, "notes_on_the_results": {"notes": ["At O, a coarser mesh of k-points changes the gradient by 91%.", "By Löwdin's projections, O's p orbital along the axis of Vzz holds 1.65 electrons, and the two across it 1.65 each on average. These counts move charge from anions to cations, so they compare only between sites with like neighbours, and to about 0.03 electron. In our tests an imbalance of under 0.2 electron followed the gradient poorly.", "At Zr1, Zr2 and Pb, a coarser mesh of k-points may change the gradient by up to a quarter, or by 0.04 × 10²¹ V/m² where it is small.", "At O the asymmetry comes out as 0.00, with Vzz along c, and 17O's coupling and highest NQR line as 0.013 and 0.004 MHz. Only Vzz is given as a value, and it shows only that the gradient is near zero, since in a metal so small a one may be mostly the k-mesh's noise.", "Where the asymmetry is near 1, Vzz's sign and axis say little."]}, "run_times": {"this_property": ["r²SCAN single point with electric field gradients, 2 runs (18 atoms): 10 s (324 k-points) and 16 s (704 k-points) on 16 vCPUs (AMD EPYC).", "r²SCAN single point (18 atoms, 324 k-points): 17 s on 16 vCPUs (AMD EPYC).", "Together these used 11 vCPU-minutes."]}}